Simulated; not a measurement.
{"material": "LaOs₂ on GaN(10-10)", "family": "contacts to nitride semiconductors", "design": {"semiconductor": "GaN", "face": "(10-10)", "contact": "LaOs2"}, "name": "LaOs₂ on GaN(10-10)", "semiconductor": "GaN", "semiconductor_face": "(10-10)", "contact": "LaOs2", "contact_structure": "relaxed from COD 1537874", "contact_space_group": "Fd-3m", "spin": "none, so any magnetic order is left out", "terminating_element": null, "segregated_element": null, "method": "Periodic cells of alternating semiconductor and contact, each with two interfaces and its own orientation of the contact, which takes the strain. The learned potential PET-MAD chose each cell's endings and arrangement. Our DFT code then relaxed all but the semiconductor's middle in r²SCAN (PAW, 480 eV). A barrier joins r²SCAN's Fermi level to the bulk's HSE06 band edges through the electrostatic potential in that middle, with spin–orbit coupling in the valence edge. It and the interface energy are means of the cell's two interfaces. The interface energy is against the bulk semiconductor and the strained contact, whose strain energy is the learned potential's, at the chemical potentials given, which are in the middle of any range that is left free, and against the pure element for any added atoms. That with no reservoir has each cell at the potentials that favour it least, of those that the two crystals allow. A relaxation has settled once its forces are under 0.12 eV/Å and the next step promises under 0.03 eV, or once they are under 0.35 eV/Å and two steps have gained under 0.03 eV.", "check_against_measurements": {"summary": "This method failed its comparison with measurements on such contacts. Against published electron barriers of 13 contacts on GaN and AlN, it was 1.16 eV off (root mean square), though studies of n-type and p-type layers differ by more than that among themselves. Within one study, the difference between two contacts was 1.00 eV off, which is worse than the 0.42 eV of predicting none. AlGaN₂, BN, most compounds and interface energies are unchecked. That comparison came before the search was made to favour stoichiometric faces, and a rerun of most of its cases was still worse than predicting none. The calculated gaps of GaN and AlN are 3.15 and 5.61 eV, against a measured 3.43 (Liu et al., MRS Proceedings) and 6.02 (Physical Review B 82, 075208, 2010). So these values are this method's, and aren't known to be a real contact's.", "properties": {}}, "notes": ["every interface is clean and at 0 K; the search lets the outer 3 to 4 Å of each crystal mix, which for a reactive metal can take up most or all of the contact, as that may be only 11 Å thick", "the search is short and can miss the lowest arrangement, and the barriers have no image lowering or band bending", "the k-mesh is shifted to leave out the zone's centre, so states at a band's very edge aren't sampled; a negative barrier means that the Fermi level lies in the band, and its size is rough", "VASP supplied the band edges' small steps from the k-mesh to the true extrema, and the spin–orbit shift", "in choosing the cells, any more or less N than a stoichiometric face has was priced at whichever end of the semiconductor's range of chemical potentials favours it least"], "caution": "Some of these results are doubtful; see the notes after them.", "electron_barrier_eV": 0.78, "hole_barrier_eV": 2.38, "hse06_band_gap_eV": 3.15, "interface_energy_J_per_m2": 0.51, "interface_energy_with_no_reservoir_J_per_m2": 0.54, "values_are": "means over the cells", "cells_without_a_result": 0, "barrier_standard_error_eV": 0.61, "barrier_standard_error_is": "from the difference between a cell's two interfaces", "chemical_potentials_against_the_elements_eV": {"Ga": -0.65, "N": -0.65, "La": -0.05, "Os": -0.02}, "cells": [{"contact_face": "(111)", "contact_strains_percent": [1.1, -4.9], "area_angstrom2": 49.7, "formula": "Ga47La17N47Os26", "electron_barrier_eV": 0.78, "hole_barrier_eV": 2.38, "interface_energy_J_per_m2": 0.51, "rough_electron_barriers_at_the_semiconductors_upper_and_lower_faces_from_the_field_in_its_middle_eV": [0.16, 1.39], "k_mesh": [6, 4, 1], "largest_force_eV_per_angstrom": 0.123, "relaxation_settled": true, "thickest_mixed_layer_angstrom": 1.6, "contact_atoms": 43, "contact_atoms_over_3.6_angstrom_from_the_semiconductors": 30, "structure_from_the_learned_potential": {"lattice_angstrom": [[0.0, 5.194, 0.0], [-9.565, 0.0, 0.0], [-1.252, 2.462, 39.955]], "species": ["Os", "Os", "Os", "Os", "Os", "Os", "La", "Os", "La", "Os", "La", "La", "N", "N", "Ga", "Ga", "Ga", "N", "Ga", "N", "Ga", "N", "N", "N", "Ga", "Ga", "N", "Ga", "Ga", "N", "Ga", "Ga", "N", "N", "N", "N", "N", "Ga", "Ga", "Ga", "Ga", "N", "Ga", "N", "Ga", "N", "Ga", "N", "Ga", "N", "Ga", "N", "Ga", "N", "Ga", "N", "Ga", "N", "Ga", "N", "Ga", "N", "Ga", "N", "Ga", "N", "Ga", "N", "Ga", "N", "Ga", "N", "Ga", "N", "Ga", "N", "Ga", "N", "Ga", "N", "Ga", "N", "Ga", "N", "Ga", "N", "Ga", "N", "N", "Ga", "N", "Ga", "Ga", "N", "Ga", "N", "Ga", "N", "N", "Ga", "N", "N", "Ga", "La", "Ga", "Ga", "N", "La", "La", "Os", "Os", "La", "La", "Os", "Os", "Os", "Os", "Os", "Os", "La", "La", "Os", "Os", "La", "La", "Os", "Os", "Os", "Os", "Os", "Os", "La", "La", "Os", "Os", "La", "La"], "cartesian_positions_angstrom": [[-6.033, 4.166, -16.276], [-8.318, 0.176, -16.219], [-6.024, 1.434, -16.221], [-1.244, 1.494, -16.089], [-3.363, 2.802, -16.143], [-1.218, 4.137, -15.996], [-8.423, 2.748, -14.639], [-5.092, 2.841, -14.386], [-3.576, 0.228, -13.999], [-0.479, 0.202, -13.93], [-6.793, 5.169, -13.116], [-1.737, 2.81, -12.492], [-1.473, 0.227, -12.279], [-4.845, 0.584, -11.924], [-5.046, 2.494, -11.932], [-8.014, 2.306, -11.657], [-1.562, 5.172, -10.234], [-1.603, 3.221, -10.148], [-4.779, 5.171, -10.128], [-4.803, 3.206, -10.136], [-7.963, 0.099, -10.102], [-7.975, 3.31, -10.008], [-3.148, 0.614, -9.272], [-0.037, 0.659, -9.213], [-3.182, 2.569, -9.223], [-0.052, 2.62, -9.16], [-6.348, 0.636, -9.137], [-6.363, 2.591, -9.125], [-3.173, 5.182, -7.393], [-3.196, 3.222, -7.387], [-0.013, 5.195, -7.354], [-6.369, 5.188, -7.316], [-0.01, 3.241, -7.336], [-6.37, 3.237, -7.314], [-1.603, 0.639, -6.446], [-4.756, 0.632, -6.444], [-7.982, 0.641, -6.439], [-1.609, 2.594, -6.433], [-4.769, 2.587, -6.424], [-7.977, 2.596, -6.421], [-4.776, -0.001, -4.595], [-4.78, 3.238, -4.597], [-1.596, 0.001, -4.598], [-1.598, 3.239, -4.602], [-7.974, 0.001, -4.592], [-7.973, 3.241, -4.593], [-6.377, 2.599, -3.682], [-6.377, 0.642, -3.682], [-3.188, 2.599, -3.682], [-3.188, 0.642, -3.682], [0.0, 2.599, -3.682], [0.0, 0.642, -3.682], [-3.188, 0.002, -1.841], [-3.188, 3.239, -1.841], [0.0, 0.002, -1.841], [0.0, 3.239, -1.841], [-6.377, 0.002, -1.841], [-6.377, 3.239, -1.841], [-4.783, 2.599, -0.92], [-4.783, 0.642, -0.92], [-1.594, 2.599, -0.92], [-1.594, 0.642, -0.92], [-7.971, 2.599, -0.92], [-7.971, 0.642, -0.92], [-1.594, 0.002, 0.92], [-1.594, 3.239, 0.92], [-7.971, 0.002, 0.92], [-7.971, 3.239, 0.92], [-4.783, 0.002, 0.92], [-4.783, 3.239, 0.92], [-3.188, 2.599, 1.841], [-3.188, 0.642, 1.841], [0.0, 2.599, 1.841], [0.0, 0.642, 1.841], [-6.377, 2.599, 1.841], [-6.377, 0.642, 1.841], [0.0, 0.002, 3.682], [0.0, 3.239, 3.682], [-6.377, 0.002, 3.682], [-6.377, 3.239, 3.682], [-3.188, 0.002, 3.682], [-3.188, 3.239, 3.682], [-1.624, 2.585, 4.513], [-1.594, 0.643, 4.621], [-7.943, 2.578, 4.541], [-7.963, 0.626, 4.648], [-4.777, 2.584, 4.584], [-4.792, 0.627, 4.642], [-1.656, 3.273, 6.369], [-7.956, 5.186, 6.507], [-4.748, 3.227, 6.425], [-1.596, 5.213, 6.479], [-4.8, 5.18, 6.49], [-7.933, 3.231, 6.454], [-0.06, 2.494, 6.844], [-9.557, 0.699, 7.386], [-6.26, 2.566, 7.351], [-6.395, 0.594, 7.538], [-3.202, 0.625, 7.406], [-3.188, 2.578, 7.39], [-3.03, 3.252, 9.158], [-6.371, 3.13, 9.163], [-3.13, 5.146, 9.258], [-8.318, 1.946, 9.437], [-6.22, 4.996, 9.517], [-2.104, 2.067, 10.292], [-0.333, 2.523, 11.054], [-5.0, 2.657, 11.054], [-0.209, 5.056, 11.624], [-6.664, 5.332, 12.101], [-1.688, 2.587, 12.701], [-3.383, 5.265, 12.702], [-8.029, 2.599, 12.911], [-5.652, 4.038, 14.34], [-5.633, 1.331, 14.484], [-3.478, 2.675, 14.534], [-8.121, 5.215, 14.483], [-0.881, 1.272, 14.649], [-0.876, 4.001, 14.673], [-3.325, 5.222, 16.29], [-8.041, 2.618, 16.269], [-9.683, 5.23, 16.943], [-4.913, 2.584, 16.842], [-1.721, 2.596, 17.446], [-6.467, 5.162, 17.371], [-8.948, 3.981, 19.172], [-4.188, 1.437, 19.145], [-1.676, 5.158, 19.152], [-6.462, 2.562, 19.162], [-8.764, 1.39, 19.142], [-3.983, 4.008, 19.235], [-1.705, 2.59, 20.961], [-6.455, 5.207, 20.906], [-8.046, 2.653, 21.374], [-3.285, 5.226, 21.42], [-9.682, 5.233, 22.013], [-4.848, 2.645, 22.129]]}, "structure_relaxed_in_r2scan": {"lattice_angstrom": [[0.0, 5.194, 0.0], [-9.565, 0.0, 0.0], [-1.127, 2.604, 40.096]], "species": ["Os", "Os", "Os", "Os", "Os", "Os", "La", "Os", "La", "Os", "La", "La", "N", "N", "Ga", "Ga", "Ga", "N", "Ga", "N", "Ga", "N", "N", "N", "Ga", "Ga", "N", "Ga", "Ga", "N", "Ga", "Ga", "N", "N", "N", "N", "N", "Ga", "Ga", "Ga", "Ga", "N", "Ga", "N", "Ga", "N", "Ga", "N", "Ga", "N", "Ga", "N", "Ga", "N", "Ga", "N", "Ga", "N", "Ga", "N", "Ga", "N", "Ga", "N", "Ga", "N", "Ga", "N", "Ga", "N", "Ga", "N", "Ga", "N", "Ga", "N", "Ga", "N", "Ga", "N", "Ga", "N", "Ga", "N", "Ga", "N", "Ga", "N", "N", "Ga", "N", "Ga", "Ga", "N", "Ga", "N", "Ga", "N", "N", "Ga", "N", "N", "Ga", "La", "Ga", "Ga", "N", "La", "La", "Os", "Os", "La", "La", "Os", "Os", "Os", "Os", "Os", "Os", "La", "La", "Os", "Os", "La", "La", "Os", "Os", "Os", "Os", "Os", "Os", "La", "La", "Os", "Os", "La", "La"], "cartesian_positions_angstrom": [[-6.047, 4.164, -16.292], [-8.396, 0.069, -16.323], [-6.029, 1.403, -16.25], [-1.294, 1.419, -16.098], [-3.385, 2.765, -16.169], [-1.243, 4.121, -16.045], [-8.47, 2.674, -14.703], [-5.12, 2.834, -14.407], [-3.574, 0.212, -13.992], [-0.534, 0.17, -13.928], [-6.87, 5.146, -13.195], [-1.644, 2.819, -12.44], [-1.514, 0.258, -12.23], [-4.936, 0.604, -11.949], [-5.042, 2.521, -11.935], [-8.007, 2.286, -11.659], [-1.566, 5.188, -10.22], [-1.592, 3.237, -10.109], [-4.8, 5.19, -10.15], [-4.804, 3.224, -10.124], [-7.958, 0.111, -10.15], [-7.964, 3.314, -10.012], [-3.166, 0.631, -9.268], [-0.03, 0.668, -9.204], [-3.187, 2.585, -9.224], [-0.031, 2.627, -9.157], [-6.348, 0.656, -9.131], [-6.367, 2.606, -9.127], [-3.181, 5.193, -7.406], [-3.193, 3.234, -7.373], [-0.008, 5.208, -7.369], [-6.37, 5.201, -7.33], [-0.005, 3.256, -7.323], [-6.372, 3.249, -7.302], [-1.606, 0.642, -6.444], [-4.757, 0.644, -6.435], [-7.979, 0.644, -6.429], [-1.605, 2.599, -6.44], [-4.77, 2.597, -6.429], [-7.977, 2.599, -6.425], [-4.776, 0.0, -4.605], [-4.779, 3.239, -4.586], [-1.597, 0.002, -4.61], [-1.598, 3.239, -4.594], [-7.974, 0.001, -4.6], [-7.972, 3.241, -4.584], [-6.377, 2.599, -3.682], [-6.377, 0.642, -3.682], [-3.188, 2.599, -3.682], [-3.188, 0.642, -3.682], [0.0, 2.599, -3.682], [0.0, 0.642, -3.682], [-3.188, 0.002, -1.841], [-3.188, 3.239, -1.841], [0.0, 0.002, -1.841], [0.0, 3.239, -1.841], [-6.377, 0.002, -1.841], [-6.377, 3.239, -1.841], [-4.783, 2.599, -0.92], [-4.783, 0.642, -0.92], [-1.594, 2.599, -0.92], [-1.594, 0.642, -0.92], [-7.971, 2.599, -0.92], [-7.971, 0.642, -0.92], [-1.594, 0.002, 0.92], [-1.594, 3.239, 0.92], [-7.971, 0.002, 0.92], [-7.971, 3.239, 0.92], [-4.783, 0.002, 0.92], [-4.783, 3.239, 0.92], [-3.188, 2.599, 1.841], [-3.188, 0.642, 1.841], [0.0, 2.599, 1.841], [0.0, 0.642, 1.841], [-6.377, 2.599, 1.841], [-6.377, 0.642, 1.841], [0.0, 0.002, 3.682], [0.0, 3.239, 3.682], [-6.377, 0.002, 3.682], [-6.377, 3.239, 3.682], [-3.188, 0.002, 3.682], [-3.188, 3.239, 3.682], [-1.622, 2.586, 4.536], [-1.596, 0.639, 4.614], [-7.946, 2.58, 4.553], [-7.96, 0.629, 4.62], [-4.779, 2.588, 4.601], [-4.789, 0.632, 4.623], [-1.651, 3.264, 6.382], [-7.947, 5.185, 6.499], [-4.758, 3.23, 6.424], [-1.593, 5.208, 6.502], [-4.798, 5.184, 6.488], [-7.938, 3.231, 6.426], [-0.049, 2.49, 6.878], [-9.542, 0.685, 7.36], [-6.284, 2.571, 7.366], [-6.385, 0.605, 7.499], [-3.203, 0.621, 7.385], [-3.198, 2.574, 7.409], [-3.112, 3.218, 9.184], [-6.462, 3.145, 9.161], [-3.274, 5.126, 9.272], [-8.363, 1.886, 9.512], [-6.133, 5.026, 9.498], [-2.126, 2.005, 10.256], [-0.445, 2.549, 11.117], [-5.063, 2.625, 11.021], [-0.204, 5.101, 11.738], [-6.815, 5.435, 12.004], [-1.707, 2.602, 12.745], [-3.446, 5.281, 12.693], [-8.079, 2.688, 12.996], [-5.732, 4.12, 14.357], [-5.712, 1.358, 14.351], [-3.622, 2.722, 14.587], [-8.152, 5.276, 14.631], [-0.981, 1.302, 14.695], [-1.004, 4.054, 14.688], [-3.416, 5.315, 16.363], [-8.03, 2.709, 16.34], [-9.747, 5.311, 17.0], [-4.872, 2.713, 16.864], [-1.757, 2.708, 17.499], [-6.506, 5.317, 17.472], [-8.835, 4.061, 19.198], [-4.099, 1.487, 19.259], [-1.659, 5.298, 19.182], [-6.423, 2.732, 19.28], [-8.809, 1.459, 19.217], [-4.066, 4.058, 19.277], [-1.59, 2.707, 20.994], [-6.365, 5.332, 21.037], [-7.904, 2.714, 21.438], [-3.199, 5.326, 21.506], [-9.631, 5.296, 22.084], [-4.707, 2.754, 22.245]]}}], "notes_on_the_results": {"notes": ["at electron barriers under 0.29 eV the Fermi level is inside r²SCAN's own conduction band, whose electrons may hold the barrier up", "in its cell the two crystals have mixed, so the interface isn't abrupt: the barrier there is that of the mixed layer found, and not of the contact's own crystal and face, and the interface energy includes the heat of that reaction, as far as this thin cell and short search let it go"]}, "run_times": ["structure search with the learned potential PET-MAD (137 atoms): 601 s on 16 vCPUs (AMD EPYC).", "r²SCAN relaxation in our DFT code (137 atoms): 620 s on 16 vCPUs (AMD EPYC).", "r²SCAN single point in our DFT code (137 atoms): 1,949 s on 16 vCPUs (Intel Xeon)."]}